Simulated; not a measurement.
{"formula": "GaHfS", "space_group": "P4/nmm", "property": "plasma frequency and Fermi velocity", "method": {"name": "r²SCAN", "program": "The DFT code and BoltzTraP2 26.3.1", "known_error": "In our tests on 28 metals, its plasma frequencies missed the measured ones by 13% in the median and were mostly too high, most of all in the magnets Fe and FeSn, at 1.7 and 2.6 times the measured."}, "notes": ["BoltzTraP2 interpolated the bands from 1140 irreducible k-points. The sums over the Fermi surface are at 300 K, without spin–orbit coupling. The plasma frequency is Drude's, unscreened. All electrons are taken to have one mean free path λ, which isn't calculated. Correlations that make electrons heavier are left out."], "structure": {"origin_choice": 2, "cell": {"a": 3.559, "c": 8.231}, "sites": [["Ga", "2a", 0.75, 0.25, 0], ["Hf", "2c", 0.25, 0.25, 0.2827], ["S", "2c", 0.25, 0.25, 0.617]], "relaxed_in": "r²SCAN", "starting_structure": "a calculated one from the Alexandria database"}, "values": {"plasma_frequency_eV": 4.88, "rms_fermi_velocity_1e5_m_per_s": 6.31, "resistivity_times_mean_free_path_1e-16_ohm_m2": 17.2, "lowest_plasma_frequency_eV": 1.41, "highest_plasma_frequency_eV": 5.89, "resistivity_times_mean_free_path_along_best_axis_1e-16_ohm_m2": 12.2, "resistivity_times_mean_free_path_along_worst_axis_1e-16_ohm_m2": 93.0}, "ground_state": {"method": "r²SCAN", "program": "dft", "energy_above_hull_meV_per_atom": 30, "magnetic_order": "none"}, "notes_on_the_results": {"notes": ["The plasma frequency is 5.89 eV in the ab plane and 1.41 along c, with a root mean square of 4.88. On their own k-mesh, these sums have 0.40 states per eV and atom at the Fermi level.", "The resistivity times λ is 12.2 × 10⁻¹⁶ Ω m² in the ab plane and 93.0 along c, with a harmonic mean of 17.2."]}, "run_times": {"this_property": ["r²SCAN single point with band energies, 5 runs (6 atoms, 432 k-points): from 14 s (bands at 75 k-points) to 29 s (bands at 320 k-points) on 4 vCPUs (AMD EPYC), summing to 1.8 min.", "r²SCAN single point with band energies, 2 runs (6 atoms, 432 k-points): 9 s (bands at 455 k-points) and 9 s (bands at 1,140 k-points) on 16 vCPUs (AMD EPYC).", "BoltzTraP2, band interpolation and Boltzmann transport, 4 runs (6 atoms, 3 bands): from 7 s (75 irreducible k-points) to 16 s (1,140 irreducible k-points) on 4 vCPUs (AMD EPYC), summing to 39 s.", "Together these used 15 vCPU-minutes."]}}